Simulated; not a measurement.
{"formula": "Bi2MnS4", "space_group": "C2/m", "property": "infrared spectrum", "method": {"name": "r²SCAN, from the harmonic vibrations at Γ and the Born charges, with those charges from Berry phases, and with the electronic permittivity in PBEsol+U (U = 3.9 eV on Mn)", "program": "dft", "known_error": "In our tests of r²SCAN on 200 measured infrared and Raman lines of 41 crystals, half of the frequencies were within 1.6% and nine in ten within 7%, soft ones worst, but no intensity was compared with a measurement; none of those tests was on a magnet."}, "notes": ["By symmetry, the optical modes are 12Ag + 6Bg, seen in Raman spectra alone; and 7Au + 14Bu, seen in infrared spectra alone.", "Only a few kinds of bond are examined in naming a mode's motion, so it may also stretch others.", "The magnetic order has less symmetry than the atoms, and the modes are averaged over its domains, so any splitting that it causes is left out.", "The lines are at their harmonic, transverse frequencies. Stability away from Γ wasn't calculated. Intensities are areas, averaged over directions and for a mole of the formula as it's written. A relative one has the largest as 100, and is null where symmetry forbids the line. Brackets give the direction of the field that is absorbed. Only the main shares of the kinetic energy are given.", "The values leave out spin–orbit coupling.", "The remaining notes are on the crystal's structure and ground state.", "Without spin–orbit coupling, the gap in r²SCAN of a compound of Pb, Bi or Po can be far wider than the real one, as it is in PbTe and Bi₂Te₃.", "With spin–orbit coupling a gap in r²SCAN is usually too narrow, so it needn't be nearer the real one than the gap without.", "r²SCAN can choose the wrong magnetic order, or give one to a crystal that really has none."], "caution": "Some of these results are doubtful; see the notes after them.", "structure": {"cell": {"a": 12.699, "b": 3.924, "c": 14.888, "beta": 115.04}, "sites": [["Bi", "4i", 0.2189, 0, 0.3694], ["Bi", "4i", 0.3507, 0, 0.1378], ["Mn", "2a", 0, 0, 0], ["Mn", "2c", 0, 0, 0.5], ["S", "4i", 0.0096, 0, 0.1699], ["S", "4i", 0.165, 0, 0.6754], ["S", "4i", 0.3436, 0, 0.9595], ["S", "4i", 0.3954, 0, 0.5493]], "relaxed_in": "r²SCAN", "starting_structure": "a calculated one from the Open Quantum Materials Database"}, "values": {"infrared_active_lines": 21, "strongest_line_cm-1": 114, "its_intensity_km_per_mol": 1078, "total_intensity_km_per_mol": 4761, "highest_polar_longitudinal_frequency_cm-1": 303, "lines": [{"frequency_cm-1": 9, "symmetry": "Au (∥ b)", "relative_intensity": 3, "raman_active": false, "kinetic_energy": "Bi 71%, S 20%"}, {"frequency_cm-1": 33, "symmetry": "Bg", "relative_intensity": null, "raman_active": true, "kinetic_energy": "Bi 97%"}, {"frequency_cm-1": 34, "symmetry": "Bu (⊥ b)", "relative_intensity": 3, "raman_active": false, "kinetic_energy": "Bi 65%, S 22%"}, {"frequency_cm-1": 47, "symmetry": "Bg", "relative_intensity": null, "raman_active": true, "kinetic_energy": "Bi 97%"}, {"frequency_cm-1": 49, "symmetry": "Bu (⊥ b)", "relative_intensity": 3, "raman_active": false, "kinetic_energy": "Bi 81%"}, {"frequency_cm-1": 54, "symmetry": "Ag", "relative_intensity": null, "raman_active": true, "kinetic_energy": "Bi 93%"}, {"frequency_cm-1": 74, "symmetry": "Ag", "relative_intensity": null, "raman_active": true, "kinetic_energy": "Bi 90%"}, {"frequency_cm-1": 79, "symmetry": "Au (∥ b)", "relative_intensity": 9, "raman_active": false, "kinetic_energy": "Mn 67%, Bi 19%"}, {"frequency_cm-1": 82, "symmetry": "Ag", "relative_intensity": null, "raman_active": true, "kinetic_energy": "Bi 89%"}, {"frequency_cm-1": 85, "symmetry": "Au (∥ b)", "relative_intensity": 20, "raman_active": false, "kinetic_energy": "Mn 43%, Bi 30%, S 27%"}, {"frequency_cm-1": 90, "symmetry": "Bu (⊥ b)", "relative_intensity": 13, "raman_active": false, "kinetic_energy": "Mn 49%, Bi 27%, S 24%"}, {"frequency_cm-1": 90, "symmetry": "Ag", "relative_intensity": null, "raman_active": true, "kinetic_energy": "Bi 92%"}, {"frequency_cm-1": 98, "symmetry": "Bu (⊥ b)", "relative_intensity": 8, "raman_active": false, "kinetic_energy": "Mn 61%, S 31%"}, {"frequency_cm-1": 114, "symmetry": "Au (∥ b)", "relative_intensity": 100, "raman_active": false, "kinetic_energy": "S 70%, Mn 25%", "motion": "stretches Mn–S and Bi–S"}, {"frequency_cm-1": 122, "symmetry": "Bu (⊥ b)", "relative_intensity": 56, "raman_active": false, "kinetic_energy": "Mn 67%, S 32%", "motion": "stretches Mn–S"}, {"frequency_cm-1": 129, "symmetry": "Au (∥ b)", "relative_intensity": 62, "raman_active": false, "kinetic_energy": "S 52%, Mn 45%", "motion": "stretches Mn–S"}, {"frequency_cm-1": 138, "symmetry": "Bu (⊥ b)", "relative_intensity": 19, "raman_active": false, "kinetic_energy": "Mn 74%, S 23%", "motion": "stretches Mn–S"}, {"frequency_cm-1": 146, "symmetry": "Bg", "relative_intensity": null, "raman_active": true, "kinetic_energy": "S 99%", "motion": "stretches Bi–S"}, {"frequency_cm-1": 150, "symmetry": "Ag", "relative_intensity": null, "raman_active": true, "kinetic_energy": "S 97%", "motion": "stretches Mn–S and Bi–S"}, {"frequency_cm-1": 173, "symmetry": "Bu (⊥ b)", "relative_intensity": 39, "raman_active": false, "kinetic_energy": "S 62%, Bi 24%", "motion": "stretches Bi–S"}, {"frequency_cm-1": 174, "symmetry": "Bg", "relative_intensity": null, "raman_active": true, "kinetic_energy": "S 100%", "motion": "stretches Bi–S and Mn–S"}, {"frequency_cm-1": 181, "symmetry": "Ag", "relative_intensity": null, "raman_active": true, "kinetic_energy": "S 97%", "motion": "stretches Bi–S and Mn–S"}, {"frequency_cm-1": 182, "symmetry": "Bu (⊥ b)", "relative_intensity": 4, "raman_active": false, "kinetic_energy": "S 56%, Bi 26%, Mn 17%", "motion": "stretches Bi–S"}, {"frequency_cm-1": 210, "symmetry": "Bg", "relative_intensity": null, "raman_active": true, "kinetic_energy": "S 97%", "motion": "stretches Bi–S"}, {"frequency_cm-1": 212, "symmetry": "Bu (⊥ b)", "relative_intensity": 20, "raman_active": false, "kinetic_energy": "S 62%, Mn 37%", "motion": "stretches Mn–S"}, {"frequency_cm-1": 218, "symmetry": "Bg", "relative_intensity": null, "raman_active": true, "kinetic_energy": "S 98%", "motion": "stretches Bi–S"}, {"frequency_cm-1": 221, "symmetry": "Au (∥ b)", "relative_intensity": 5, "raman_active": false, "kinetic_energy": "S 98%", "motion": "stretches Bi–S"}, {"frequency_cm-1": 222, "symmetry": "Ag", "relative_intensity": null, "raman_active": true, "kinetic_energy": "S 96%", "motion": "stretches Bi–S"}, {"frequency_cm-1": 226, "symmetry": "Au (∥ b)", "relative_intensity": 3, "raman_active": false, "kinetic_energy": "S 98%", "motion": "stretches Bi–S"}, {"frequency_cm-1": 231, "symmetry": "Bu (⊥ b)", "relative_intensity": 52, "raman_active": false, "kinetic_energy": "S 89%", "motion": "stretches Bi–S"}, {"frequency_cm-1": 245, "symmetry": "Ag", "relative_intensity": null, "raman_active": true, "kinetic_energy": "S 90%", "motion": "stretches Bi–S"}, {"frequency_cm-1": 249, "symmetry": "Bu (⊥ b)", "relative_intensity": 17, "raman_active": false, "kinetic_energy": "S 90%", "motion": "stretches Bi–S"}, {"frequency_cm-1": 254, "symmetry": "Ag", "relative_intensity": null, "raman_active": true, "kinetic_energy": "S 97%", "motion": "stretches Bi–S"}, {"frequency_cm-1": 259, "symmetry": "Ag", "relative_intensity": null, "raman_active": true, "kinetic_energy": "S 99%", "motion": "stretches Bi–S"}, {"frequency_cm-1": 264, "symmetry": "Bu (⊥ b)", "relative_intensity": 2, "raman_active": false, "kinetic_energy": "S 83%"}, {"frequency_cm-1": 269, "symmetry": "Ag", "relative_intensity": null, "raman_active": true, "kinetic_energy": "S 94%", "motion": "stretches Bi–S"}, {"frequency_cm-1": 285, "symmetry": "Ag", "relative_intensity": null, "raman_active": true, "kinetic_energy": "S 95%", "motion": "stretches Bi–S"}, {"frequency_cm-1": 288, "symmetry": "Bu (⊥ b)", "relative_intensity": 0, "raman_active": false, "kinetic_energy": "S 85%", "motion": "stretches Bi–S"}, {"frequency_cm-1": 298, "symmetry": "Bu (⊥ b)", "relative_intensity": 3, "raman_active": false, "kinetic_energy": "S 84%", "motion": "stretches Bi–S"}]}, "ground_state": {"method": "r²SCAN", "program": "dft", "energy_above_hull_meV_per_atom": 4, "magnetic_order": "antiferromagnetic"}, "notes_on_the_results": {"notes": ["Those differ slightly, which adds to the error of any difference between the runs, and can by itself fail a check.", "HSE06 gave no electronic permittivity. The response to a field didn't converge with the k-points of our usual mesh, and no finer one was run. So PBEsol stood in for HSE06, with a U of 3.9 eV on Mn. In our tests PBEsol+U's value was 8 to 34% above HSE06's in seven magnets, and 81% in one with a narrow gap, so it doesn't compare well with another crystal's in HSE06.", "The Born charges, as means over directions and each element's atoms, are 4.69 for Bi, 2.85 for Mn and −3.06 for S. A line's dipole needn't follow from the mean Born charges, since their principal values run from 3.68 to 6.14 for Bi, from 1.55 to 4.04 for Mn and from −4.41 to −1.63 for S.", "The polar mode at 9 cm⁻¹ is so soft that a small error in the forces would move it far.", "The lowest vibration at Γ, at 9 cm⁻¹, is too near zero to tell whether the crystal would distort.", "The remaining notes are on the crystal's structure and ground state.", "In its magnetic order, a distortion shifts atoms by up to 0.01 Å, which is averaged out in the structure that is given.", "The ground state's band edges weren't searched for again with spin–orbit coupling, so its gap with that may be too wide."]}, "run_times": {"this_property": ["r²SCAN finite-difference Γ-point phonons with their ground state (28 atoms, 24 k-points, spin-polarised): 19 min on 16 vCPUs (AMD EPYC).", "r²SCAN single point with Berry-phase polarisation, 43 runs (28 atoms, 60 k-points, spin-polarised): 28 to 93 s each on 16 vCPUs, summing to 54 min.", "HSE06 single point (28 atoms, 8 k-points, spin-polarised): 51 s on 16 vCPUs (AMD EPYC).", "HSE06 DFPT permittivity and Born charges with their ground state (28 atoms, 8 k-points, spin-polarised): 53 min on 32 vCPUs (AMD EPYC).", "PBEsol+U single point, 2 runs (28 atoms, spin-polarised): 9 s (18 k-points) and 32 s (72 k-points) on 16 vCPUs (AMD EPYC).", "PBEsol+U single point with band energies, 3 runs (28 atoms, 72 k-points, spin-polarised): from 48 s (bands at 30 k-points) to 85 s (bands at 89 k-points) on 16 vCPUs (AMD EPYC), summing to 3.5 min.", "PBEsol+U DFPT permittivity and Born charges with their ground state (28 atoms, 8 k-points, spin-polarised): 3.4 min on 16 vCPUs (AMD EPYC).", "PBEsol+U DFPT permittivity and Born charges with their ground state (28 atoms, 40 k-points, further k-points of its own for the field's response, spin-polarised): 12 min on 16 vCPUs (AMD EPYC).", "Together these used 53 vCPU-hours."]}}